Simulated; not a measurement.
{"step": "HCO* → CH* + O*", "face": "HfSi(210)", "about": "Part of a network of reactions for the thermal atomic layer deposition of HfSi on itself. The slab was cut from the crystal at rev-vdW-DF2's lattice (a = 6.878, b = 3.778, c = 5.234 Å), and is 6.0 Å thick, with its lowest 42% of atoms held and Si outermost. In rev-vdW-DF2 it had the lowest surface energy of 39 endings of 9 low-index faces that aren't polar, each in its smallest cell, at chemical potentials midway between those of the film's equilibria with its two neighbouring solids. In rev-vdW-DF2's tests of this slab with Cl, CO and an adatom, a finer k-mesh than the energies' moved an energy of adsorption by up to 0.004 eV (0.2%), a wider cell (where the site was the same) by 0.009 eV (0.5%), and more held layers by 0.07 eV (4.1%), where the percentages are of those energies' mean size.", "method": "Plane-wave PAW DFT in our DFT code. rev-vdW-DF2 made the structures and vibrations, from starts that learned potentials proposed, and r²SCAN+rVV10, optB88-vdW and RPBE are single points on those structures. optB88-vdW is close kin to rev-vdW-DF2, so their agreement shows little, and RPBE has no dispersion, so it binds large fragments too weakly. A star marks what is adsorbed. Each fragment is alone in its cell on a clean face, where a film that grows is crowded and rough. Energies are electronic, with no zero-point energy unless they say so. The slab is Hf24Si24, with its lowest 20 atoms held, in a cell of 1.07 nm² by 22.5 Å, with a dipole correction. Its k-mesh is 2×2 shifted for structures and 3×3 for energies, which are extrapolated from a Gaussian smearing of 0.2 eV. Each energy had a search for lower electronic states. rev-vdW-DF2's also tested for a magnet, and the other methods have spin only where it found one. Wavenumbers are with the slab held still, so by the reduced mass the stretch of a bond to one of its atoms is too low, by up to about half where that atom is much the lighter. Reactants and products are each at their lowest found, and apart, from runs that aren't among those timed here. Atoms count as bonded within 1.22 times the sum of their covalent radii plus 0.1 Å, and hollows of different stacking aren't told apart.", "search": "The learned potential PET-MAD began 18 scans and 40 guesses with the bonds half made, and refined the lowest, which it also tried at 24 other places. Another learned potential climbed from 32 copies of the lowest tops. DFT tried 3 of the lowest paths, and a lower one may exist. Moves between sites and conformers are taken to be faster than the step. One calculator jumped between all these structures, which is the likely cause of any warning on its trajectory's energy.", "known_errors": ["Against 15 barriers of small molecules on Ru, Rh, Ir and NiAl, derived from measurements (three are those of functionals that match molecular beams, one of them RPBE), the mean absolute error was 0.41 eV (46% of the mean size) in rev-vdW-DF2, 0.50 (55%) in r²SCAN+rVV10, 0.35 (39%) in optB88-vdW and 0.16 (18%) in RPBE. On average rev-vdW-DF2 put the 7 from the gas 0.56 eV (77%) too low, the 5 splittings on the surface 0.29 eV (31%) too low and the 3 recombinations 0.28 eV (22%) too high. In rev-vdW-DF2, 29 differences between them of over 0.2 eV (0.87 on average) were 58% off, and 86% had the right sign. So rev-vdW-DF2 missed our pass mark (0.2 eV and 25%, with differences under 50% off and 85% right in sign). RPBE met it. Trends between faces are barely tested. No measured case had a halogen, a precursor or a large ligand, or was on Mo or a silicide.", "A random 162 steps were searched again on PET-MAD alone, about three times as hard and from another seed. In rev-vdW-DF2 its top was over 0.1 eV lower (about 14% of a typical barrier) in 24, and that much higher in 11. Only 10 of the lower ones were converged saddles that lead to the products, and those were at most 0.5 eV lower.", "As a test of the program alone, VASP made r²SCAN+rVV10 single points on the same structures for 1099 steps of smaller fragments without spin. Its barriers differed from our DFT code's by a mean 0.004 eV (0.6% of their mean size), and by at most 0.03."], "outcome": "The top is a saddle that was converged on DFT's forces, with a negative curvature along its mode. DFT relaxations from its two sides gave the structures before and after it. Those could stop at 0.05 eV/Å, so either may be a shelf and no true minimum.", "top_above_the_reactants_eV": {"rev-vdW-DF2": 0.66, "r²SCAN+rVV10": 0.75, "optB88-vdW": 0.62, "RPBE": 0.83, "range": "0.21 eV, 29% of their mean size (0.13 eV without RPBE)"}, "reaction_energy_eV": {"rev-vdW-DF2": -1.59, "r²SCAN+rVV10": -1.71, "optB88-vdW": -1.65, "RPBE": -1.41, "range": "0.30 eV, 19% of their mean size (0.12 eV without RPBE)", "signs": "agree"}, "rates": {"about": "By transition-state theory, at kT/h over the highest in free energy of the top and the two sides, with no tunnelling, diffusion or count of equivalent paths. Where two fragments meet, a constant is per site, and is to be multiplied by both coverages. The adsorbate's atoms vibrate harmonically on a rigid slab, with imaginary modes and those under 50 cm⁻¹ raised to that, which understates the entropy of what is loosely bound.", "°C": [200, 300, 400], "forward": {"rev-vdW-DF2_zero_point_change_to_the_top_eV": -0.04, "rev-vdW-DF2_prefactor_over_the_top_at_300_°C_per_s": "7.0e+12", "log10_rate_constant_per_s": {"rev-vdW-DF2": [6.1, 7.3, 8.2], "r²SCAN+rVV10": [5.2, 6.6, 7.6], "optB88-vdW": [6.6, 7.7, 8.5], "RPBE": [4.3, 5.8, 6.9], "range": [2.3, 1.9, 1.6], "range_without_RPBE": [1.4, 1.1, 0.9]}}, "backward": {"rev-vdW-DF2_zero_point_change_to_the_top_eV": 0.0, "rev-vdW-DF2_prefactor_over_the_top_at_300_°C_per_s": "8.5e+12", "log10_rate_constant_per_s": {"rev-vdW-DF2": [-11.0, -6.8, -3.9], "r²SCAN+rVV10": [-13.3, -8.7, -5.5], "optB88-vdW": [-11.3, -7.0, -4.1], "RPBE": [-11.0, -6.8, -3.8], "range": [2.3, 1.9, 1.7], "range_without_RPBE": [2.3, 1.9, 1.6]}}}, "in_rev-vdW-DF2": {"apart": {"HCO*": "C to 2 Hf and 1 Si; O to 1 Hf", "CH*": "C to 2 Hf and 1 Si", "O*": "O to 2 Hf and 1 Si"}, "along_the_path": {"before": {"eV_against_the_top_on_the_structures_mesh": -0.3, "parting_C1–O3_Å": 1.48, "bonded": "C to 2 Hf and 1 Si; O to 2 Hf"}, "top": {"eV_against_the_top_on_the_structures_mesh": 0.0, "parting_C1–O3_Å": 1.83, "bonded": "C to 2 Hf and 1 Si; O to 2 Hf"}, "after": {"eV_against_the_top_on_the_structures_mesh": -1.24, "parting_C1–O3_Å": 2.55, "bonded": "C to 2 Hf and 1 Si; O to 2 Hf and 1 Si"}}, "at_the_top": {"bonds_to_the_slab_Å": {"C1–Si(s)": [1.84], "C1–Hf(s)": [2.31, 2.51], "O3–Hf(s)": [2.03, 2.2]}, "own_bonds_Å": {"C1–H2": 1.09}, "bader_charge_e": -2.07, "bader_charges_e": {"C1": -1.11, "H2": 0.08, "O3": -1.04}, "work_function_eV": {"clean": 4.4, "with_it": 4.32}, "d_band_centre_of_the_bonded_atoms_when_clean_eV": 1.4, "largest_move_of_a_slab_atom_Å": 0.51, "wavenumbers_cm-1": "577i 220 304 379 489 593 744 912 3051", "structure_Å": "C1 0.00 0.00 1.02; H2 0.06 -0.12 2.11; O3 -1.49 -1.05 0.79; Hf(s) -0.33 -1.78 -0.71; Hf(s) 1.69 0.64 -0.41; Si(s) -1.08 1.15 0.07; Hf(s) -3.26 -0.47 -0.38"}}, "run_times": ["a search for a fragment's poses with the learned potential PET-MAD (51 atoms): 118 s on 16 vCPUs (AMD EPYC).", "a search for a step's saddles with the learned potential PET-MAD (51 atoms): 686 s on 16 vCPUs (Intel Xeon).", "rev-vdW-DF2 search for a saddle and its ends in our DFT code, with the learned potential PET-MAD choosing the steps (51 atoms): 689 s on 16 vCPUs (Intel Xeon).", "rev-vdW-DF2 relaxation of a slab in our DFT code (48 atoms): 69 s on 16 vCPUs (Intel Xeon).", "rev-vdW-DF2 single point on a slab in our DFT code, with a search for lower electronic states, 3 runs (48 to 51 atoms): 25 to 248 s each on 16 vCPUs (AMD EPYC, Intel Xeon).", "r²SCAN+rVV10 single point on a slab in our DFT code, with a search for lower electronic states, 2 runs (48 to 51 atoms): 90 to 163 s each on 16 vCPUs (AMD EPYC).", "optB88-vdW single point on a slab in our DFT code, with a search for lower electronic states, 2 runs (48 to 51 atoms): 45 to 50 s each on 16 vCPUs (AMD EPYC).", "RPBE single point on a slab in our DFT code, with a search for lower electronic states, 2 runs (48 to 51 atoms): 24 to 34 s each on 16 vCPUs (AMD EPYC).", "searches for saddles and their ends with a learned potential, and not DFT (51 atoms): 12 s on one shared H100.", "rev-vdW-DF2 force constants of an adsorbate by finite differences in our DFT code (51 atoms): 752 s on 16 vCPUs (Intel Xeon)."]}